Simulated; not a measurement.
{"formula": "Ba3Zr2O7", "space_group": "I4/mmm", "property": "Seebeck coefficient against doping and temperature", "of": {"carriers": "electrons"}, "method": {"name": "Boltzmann equation at a constant relaxation time, on HSE06's bands with spin–orbit coupling, as our own script fitted them to its levels and r²SCAN's", "program": "The DFT code and BoltzTraP2 26.3.1", "known_error": "In our only tests with gaps over 1 eV in r²SCAN, on three oxides and TiCoSb, whose gaps reach 2.2 eV, it fell short of all 14 measured coefficients, typically by a third. Our checks add no k-points between the lines that a note describes, so a value can occasionally be off by several times what they show, above all where many bands cross near an edge, as in a supercell."}, "notes": ["Each mass is that of one parabolic band with as many electrons and the same conductivity or Seebeck coefficient.", "While one sign of carrier conducts, the coefficient depends on how the relaxation time changes with energy, and not on its length. The second set of values has scattering in proportion to the density of states, which in doped crystals missed measurements by more, nearly always falling short, and sometimes had the wrong sign.", "Doping only moves the Fermi level in the static crystal's bands, which is crude at 10²¹ per cm³. Phonon drag and polarons are left out, and whether the crystal can be so doped or so heated isn't calculated.", "The remaining notes are on the crystal's structure and ground state.", "The gap in r²SCAN is typically 20 to 30% too narrow, by our tests."], "caution": "Some of these results are doubtful; see the notes after them.", "values": {"net_doping_per_cm3": [1e+18, 1e+19, 1e+20, 1e+21], "seebeck_coefficient_microvolt_per_K": {"300 K": [-477, -280, -96, -33], "600 K": [-552, -354, -166, -63], "900 K": [-607, -409, -219, -94]}, "seebeck_coefficient_with_scattering_by_density_of_states_microvolt_per_K": {"300 K": [-466, -269, -83, 11], "600 K": [-524, -325, -128, 1], "900 K": [-557, -359, -162, -16]}, "seebeck_coefficient_by_axis_microvolt_per_K": {"a": {"300 K": [-477, -280, -96, -28], "600 K": [-552, -354, -165, -56], "900 K": [-604, -406, -216, -85]}, "c": {"300 K": [null, null, null, -148], "600 K": [null, null, null, -194], "900 K": [null, null, -528, -213]}}, "conductivity_over_relaxation_time_1e18_per_ohm_m_s": {"300 K": [0.052, 0.52, 5.0, 39], "600 K": [0.05, 0.5, 5.0, 39], "900 K": [0.048, 0.48, 4.7, 38]}, "conductivity_over_relaxation_time_by_axis_1e18_per_ohm_m_s": {"a": {"300 K": [0.078, 0.77, 7.6, 56], "600 K": [0.076, 0.75, 7.4, 55], "900 K": [0.072, 0.72, 7.0, 53]}, "c": {"300 K": [null, null, null, 5.3], "600 K": [null, null, null, 6.7], "900 K": [null, null, 0.15, 7.9]}}, "fermi_level_above_the_conduction_band_bottom_eV": {"300 K": [-0.08, -0.02, 0.08, 0.39], "600 K": [-0.22, -0.09, 0.06, 0.38], "900 K": [-0.37, -0.19, 0.02, 0.35]}, "conductivity_mass_in_electron_masses": {"300 K": [0.54, 0.54, 0.56, 0.72], "600 K": [0.56, 0.56, 0.57, 0.72], "900 K": [0.58, 0.58, 0.59, 0.74]}, "seebeck_mass_in_electron_masses": {"300 K": [0.88, 0.86, 0.74, 1.1], "600 K": [0.79, 0.78, 0.76, 1.1], "900 K": [0.8, 0.8, 0.81, 1.1]}, "highest_power_factor_over_relaxation_time_1e10_W_per_m_K2_s": {"300 K": 5.5, "600 K": 16, "900 K": 34}, "doping_at_that_power_factor_per_cm3": {"300 K": 4e+19, "600 K": 1e+21, "900 K": 1e+21}, "seebeck_coefficient_at_that_power_factor_microvolt_per_K": {"300 K": -164, "600 K": -63, "900 K": -94}, "with_a_coefficient_of_at_least_100_microvolt_per_K": {"highest_power_factor_over_relaxation_time_1e10_W_per_m_K2_s": {"600 K": 14, "900 K": 32}, "doping_at_that_power_factor_per_cm3": {"600 K": 2e+20, "900 K": 8e+20}, "seebeck_coefficient_at_that_power_factor_microvolt_per_K": {"600 K": -118, "900 K": -100}}, "gap_of_these_bands_eV": 4.68}, "structure": {"cell": {"a": 4.204, "c": 21.853}, "sites": [["Ba", "2a", 0, 0, 0], ["Ba", "4e", 0, 0, 0.186], ["Zr", "4e", 0, 0, 0.4027], ["O", "2b", 0, 0, 0.5], ["O", "4e", 0, 0, 0.307], ["O", "8g", 0, 0.5, 0.0962]], "relaxed_in": "r²SCAN", "starting_structure": "a calculated one from the Materials Project"}, "ground_state": {"method": "r²SCAN", "program": "dft", "energy_above_hull_meV_per_atom": 0, "magnetic_order": "none"}, "notes_on_the_results": {"notes": ["The bands are r²SCAN's, corrected by a fit to HSE06's own levels at 38 k-points. Near the edges the fit misses a point that is left out of it by about 4 meV, on average.", "The bands have a gap of 4.68 eV, against a gap of 3.72 eV in r²SCAN with spin–orbit coupling.", "Within 0.3 eV of their bottom, the conduction bands have minima at Γ (one valley) and at the zone-boundary point k = (0, 0, 1) (one valley, 0.17 eV higher). Here k is in the reciprocal axes of the conventional cell. Valleys with a barrier of under 15 meV between them count as one. Where two bands cross, the interpolation can make the crossing look like a valley.", "The sums count the calculated bands' states within 1.2 eV of the band edges, with BoltzTraP2's limit on the Fermi function's argument (fd._FD_XMAX) set to 60. For the second set, our script finds the mean squared velocity at each energy in bins of 0.005 meV, on up to eight randomly shifted k-meshes.", "BoltzTraP2 interpolated the bands from 400 k-points that symmetry leaves distinct, and misses further points near the edges by about 1 meV. The crystal's lattice planes lie up to 10.9 Å apart, so each k-point near a band edge was put on a line of 12 across the zone, at right angles to those planes. As a check, the sums were repeated with lines of half as many, and with a Fourier series that is smoother from one line to the next, each time with other random shifts. That changes the given tables of Seebeck coefficients and conductivities by 2% or less, with a coefficient's size taken as at least 86 μV/K and at most 500. The values along an axis are null wherever it conducts under 2% as well as the best, since the fit's errors of a few meV can exceed the bands' own dispersion along it.", "The values without an axis are for grains of all orientations side by side. It can conduct under 5% as well along c as it does at best, so the coefficient there is of little use.", "The highest power factor is sought among the dopings of 10¹⁷ to 10²¹ per cm³ that give the coefficient the carriers' own sign, and leave the Fermi level within 0.5 eV of the gap. At 600 and 900 K it is still rising at one of those limits. At 600 and 900 K its coefficient is under 100 μV/K in size, so the carriers' own conduction of heat would leave a poor thermoelectric."]}, "run_times": {"this_property": ["r²SCAN+SOC single point with band energies, 7 runs (12 atoms, 64 k-points): from 8 s (bands at 6 k-points) to 23 s (bands at 111 k-points) on 16 vCPUs, summing to 1.9 min.", "Gaussian-process model of a hybrid's correction to the bands, 3 runs: 1 to 2 s each on 4 vCPUs (AMD EPYC), summing to 5 s.", "HSE06+SOC single point with band energies, 2 runs (12 atoms, 25 k-points, light settings): 90 s (bands at 14 k-points) and 1.7 min (bands at 18 k-points) on 16 vCPUs (AMD EPYC).", "BoltzTraP2, band interpolation and Boltzmann transport, 3 runs (12 atoms, 16 bands): from 27 s (400 irreducible k-points) to 29 s (240 irreducible k-points) on 4 vCPUs (AMD EPYC), summing to 84 s.", "BoltzTraP2, band interpolation and search for valleys (12 atoms, 16 bands, 183 irreducible k-points): 6 s on 4 vCPUs (AMD EPYC).", "Together these used 89 vCPU-minutes."]}}